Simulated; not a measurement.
{"formula": "BiTeSe", "space_group": "C2/m", "property": "Seebeck coefficient against doping and temperature", "of": {"carriers": "holes"}, "method": {"name": "Boltzmann equation at a constant relaxation time, on r²SCAN's bands with spin–orbit coupling and without rVV10", "program": "The DFT code and BoltzTraP2 26.3.1", "known_error": "In our tests on six undoped semimetals at 300 K, it had the wrong sign in four, and missed the measured coefficients by 9 to 177 μV/K. In later tests with the DFT code on ScAs and WSi₂, whose bands overlap by over 1 eV, it had the right signs, and missed their small coefficients by up to 7 μV/K. In our tests on 18 doped crystals with gaps under 1 eV in r²SCAN, it missed 76 measured coefficients by 24 μV/K in the median, and nine in ten by under 100."}, "notes": ["BoltzTraP2 interpolated the bands from 553 k-points that symmetry leaves distinct, and misses further points near the edges by about 1 meV.", "Each mass is that of one parabolic band with as many holes and the same conductivity or Seebeck coefficient. Those are of the holes alone, and count the undoped crystal's own among them.", "The values without an axis are for grains of all orientations side by side. In so low a symmetry the axes are the conductivity's principal ones, which are found anew at each doping and temperature.", "While one sign of carrier conducts, the coefficient depends on how the relaxation time changes with energy, and not on its length. The second set of values has scattering in proportion to the density of states, which in doped crystals missed measurements by more, nearly always falling short, and sometimes had the wrong sign.", "The highest power factor is sought among the dopings of 10¹⁷ to 10²¹ per cm³ that give the coefficient the carriers' own sign, and leave the Fermi level within 0.5 eV of the gap.", "Doping only moves the Fermi level in the static crystal's bands, which is crude at 10²¹ per cm³. Phonon drag and polarons are left out, and whether the crystal can be so doped or so heated isn't calculated.", "The remaining notes are on the crystal's structure and ground state.", "The ground state's two gaps alone don't show whether spin–orbit coupling has inverted the bands.", "Without spin–orbit coupling, the gap in r²SCAN+rVV10 of a compound of Pb, Bi or Po can be far wider than the real one, as it is in PbTe and Bi₂Te₃.", "With spin–orbit coupling a gap in r²SCAN+rVV10 is usually too narrow, unless the bands are inverted, so it needn't be nearer the real one than the gap without."], "caution": "Some of these results are doubtful; see the notes after them.", "values": {"net_doping_per_cm3": [1e+18, 1e+19, 1e+20, 1e+21], "seebeck_coefficient_microvolt_per_K": {"300 K": [135, 250, 152, 54], "600 K": [35, 88, 222, 99], "900 K": [-4, 10, 128, 131]}, "seebeck_coefficient_with_scattering_by_density_of_states_microvolt_per_K": {"300 K": [24, 104, 33, 24], "600 K": [-49, -31, 58, 33], "900 K": [-74, -70, -23, 41]}, "seebeck_coefficient_by_axis_microvolt_per_K": {"best conducting": {"300 K": [219, 263, 150, 45], "600 K": [-166, 213, 228, 84], "900 K": [-172, -165, 207, 117]}, "second": {"300 K": [-29, 235, 156, 66], "600 K": [183, -127, 253, 119], "900 K": [146, 156, -49, 156]}, "third": {"300 K": [202, 231, 152, 63], "600 K": [180, 218, 162, 106], "900 K": [160, 172, 223, 125]}}, "conductivity_over_relaxation_time_1e18_per_ohm_m_s": {"300 K": [0.45, 1.1, 8.1, 56], "600 K": [2.9, 3.0, 7.1, 48], "900 K": [8.2, 8.1, 9.3, 42]}, "conductivity_over_relaxation_time_by_axis_1e18_per_ohm_m_s": {"best conducting": {"300 K": [0.65, 1.8, 14, 87], "600 K": [3.7, 3.8, 11, 72], "900 K": [12, 11, 12, 60]}, "second": {"300 K": [0.44, 0.85, 6.2, 52], "600 K": [3.4, 3.4, 5.7, 47], "900 K": [8.0, 8.3, 9.0, 42]}, "third": {"300 K": [0.26, 0.62, 4.2, 28], "600 K": [1.7, 1.9, 4.3, 26], "900 K": [4.7, 4.8, 7.0, 24]}}, "undoped_seebeck_coefficient_microvolt_per_K": {"300 K": 79, "600 K": 29, "900 K": -6}, "undoped_seebeck_coefficient_with_scattering_by_density_of_states_microvolt_per_K": {"300 K": -6, "600 K": -51, "900 K": -75}, "undoped_seebeck_coefficient_by_axis_microvolt_per_K": {"best conducting": {"300 K": 179, "600 K": -170, "900 K": -173}, "second": {"300 K": -94, "600 K": 179, "900 K": 145}, "third": {"300 K": 165, "600 K": 174, "900 K": 159}}, "undoped_conductivity_over_relaxation_time_1e18_per_ohm_m_s": {"300 K": 0.42, "600 K": 2.9, "900 K": 8.2}, "undoped_conductivity_over_relaxation_time_by_axis_1e18_per_ohm_m_s": {"best conducting": {"300 K": 0.58, "600 K": 3.8, "900 K": 12}, "second": {"300 K": 0.45, "600 K": 3.4, "900 K": 8.0}, "third": {"300 K": 0.23, "600 K": 1.7, "900 K": 4.6}}, "undoped_carriers_of_each_sign_per_cm3": {"300 K": 2.2e+18, "600 K": 2.1e+19, "900 K": 6.7e+19}, "fermi_level_below_the_valence_band_top_eV": {"300 K": [-0.03, 0.01, 0.09, 0.22], "600 K": [-0.06, -0.04, 0.03, 0.2], "900 K": [-0.08, -0.07, -0.02, 0.17]}, "conductivity_mass_in_electron_masses": {"300 K": [0.27, 0.28, 0.35, 0.51], "600 K": [0.4, 0.41, 0.43, 0.58], "900 K": [0.53, 0.53, 0.55, 0.68]}, "seebeck_mass_in_electron_masses": {"300 K": [0.8, 0.86, 1.3, 1.8], "600 K": [1.5, 1.5, 1.6, 1.8], "900 K": [1.7, 1.7, 1.7, 1.8]}, "highest_power_factor_over_relaxation_time_1e10_W_per_m_K2_s": {"300 K": 28, "600 K": 57, "900 K": 74}, "doping_at_that_power_factor_per_cm3": {"300 K": 4e+20, "600 K": 5e+20, "900 K": 8e+20}, "seebeck_coefficient_at_that_power_factor_microvolt_per_K": {"300 K": 107, "600 K": 148, "900 K": 148}, "gap_of_these_bands_eV": 0.07}, "structure": {"cell": {"a": 11.314, "b": 4.32, "c": 9.125, "beta": 123.33}, "sites": [["Bi", "4i", 0.2113, 0, 0.1636], ["Te", "4i", 0.1356, 0, 0.5383], ["Se", "4i", 0.4224, 0, 0.111]], "relaxed_in": "r²SCAN+rVV10", "starting_structure": "a calculated one from the Alexandria database"}, "ground_state": {"method": "r²SCAN+rVV10", "program": "dft", "energy_above_hull_meV_per_atom": 43, "magnetic_order": "none"}, "notes_on_the_results": {"notes": ["The undoped crystal's own electrons and holes change the coefficient by 10 μV/K or more up to 10¹⁹ per cm³ at 300 K, up to 10²⁰ at 600 K and up to 10²⁰ at 900 K, and the second set's often at heavier doping and lower temperature too. Those values, of which some even have their sign reversed, hang on the gap, and on giving electrons and holes the same relaxation time. r²SCAN usually makes a gap too narrow. HSE06 gives these bands a gap of 0.04 eV.", "The bands have a gap of 0.07 eV, against a gap of 0.32 eV without spin–orbit coupling. A narrow gap or an overlap can change much with the method, and these results with it.", "Within 0.3 eV of their top, the valence bands have maxima at a point near k = (0.85, 0, −0.41) (2 valleys), at a point near k = (0.99, 0.14, 0) (2 valleys, 0.03 eV lower) and at a point near k = (0.85, 0.37, −0.43) (2 valleys, 0.13 eV lower). Here k is in the reciprocal axes of the conventional cell. Valleys with a barrier of under 15 meV between them count as one.", "The undoped values hang on the gap, and the coefficient above all on the assumption that electrons and holes have the same relaxation time. At 300 and 600 K the two sets disagree even in its sign, so the bands alone don't settle it."]}, "run_times": {"this_property": ["r²SCAN single point, 2 runs (6 atoms): 9 s (48 k-points) and 15 s (240 k-points) on 4 vCPUs (AMD EPYC).", "r²SCAN single point with band energies (6 atoms, 144 k-points, bands at 182 k-points): 11 s on 16 vCPUs (AMD EPYC).", "r²SCAN single point with band energies, 3 runs (6 atoms, 144 k-points): from 10 s (bands at 22 k-points) to 15 s (bands at 51 k-points) on 4 vCPUs (AMD EPYC), summing to 40 s.", "r²SCAN+SOC single point with band energies, 3 runs (6 atoms, 108 k-points): from 14 s (bands at 69 k-points) to 47 s (bands at 249 k-points) on 16 vCPUs, summing to 1.7 min.", "BoltzTraP2, band interpolation and Boltzmann transport (6 atoms, 6 bands, 553 irreducible k-points): 8 s on 4 vCPUs (AMD EPYC).", "BoltzTraP2, band interpolation and search for valleys (6 atoms, 6 bands, 553 irreducible k-points): 6 s on 4 vCPUs (AMD EPYC).", "Together these used 36 vCPU-minutes."]}}